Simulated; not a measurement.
{"formula": "TiSnO4", "space_group": "I4_1md", "property": "dielectric response", "method": {"name": "r²SCAN perturbation theory, at 0 K", "program": "dft", "known_error": "In our tests against measurements, in r²SCAN, electronic permittivities over 5, in transition metals' compounds, were typically 16% too high (12 crystals), and static ones over 40 were from 6 to 130% too high, the largest worst (8, mostly measured at room temperature)."}, "notes": ["The indices and the reflectance, at normal incidence, hold well below the gap and above the vibrations, and the polarisability is by Clausius and Mossotti's relation. A single permittivity is a mean over directions, and the single index and the reflectance follow from the mean electronic permittivity. The principal indices are listed lowest first, and the birefringence is their spread.", "Tensors have x along a and y in the plane of a and b, and a Born tensor is that of the atom at its site's listed position, with a row for each direction of the field. An element's sites are numbered in the structure's order.", "The listed frequencies are harmonic, at Γ and transverse, with each degenerate set given once. Stability away from Γ wasn't calculated.", "The static permittivity is for a cell that keeps its shape, so it leaves out any part from a piezoelectric strain.", "The values leave out spin–orbit coupling.", "The remaining notes are on the crystal's structure and ground state.", "The gap in r²SCAN is typically 20 to 30% too narrow, by our tests."], "structure": {"cell": {"a": 6.618, "c": 6.177}, "sites": [["Ti", "4a", 0, 0, 0], ["Sn", "4a", 0, 0, 0.4978], ["O", "8b", 0, 0.1932, 0.7589], ["O", "8b", 0, 0.1965, 0.2363]], "relaxed_in": "r²SCAN", "starting_structure": "a calculated one from the Alexandria database"}, "values": {"static_permittivity": 100, "electronic_permittivity": 5.36, "ionic_permittivity": 94.8, "refractive_index": 2.32, "principal_refractive_indices": [2.264, 2.264, 2.416], "birefringence": 0.152, "reflectance_below_the_gap": 0.157, "electronic_polarisability_Å3_per_formula_unit": 9.57, "static_permittivity_tensor": [[137, 0, 0], [0, 137, 0], [0, 0, 26.3]], "electronic_permittivity_tensor": [[5.13, 0, 0], [0, 5.13, 0], [0, 0, 5.84]], "born_charges_e": [{"site": "Ti", "mean": 6.21, "tensor": [[6.52, 0, 0], [0, 5.63, 0], [0, 0, 6.49]]}, {"site": "Sn", "mean": 4.57, "tensor": [[4.97, 0, 0], [0, 3.44, 0], [0, 0, 5.3]]}, {"site": "O1", "mean": -2.47, "tensor": [[-1.37, 0, 0], [0, -3.16, 0.69], [0, 0.68, -2.87]]}, {"site": "O2", "mean": -2.93, "tensor": [[-1.37, 0, 0], [0, -4.39, -0.79], [0, -0.74, -3.02]]}], "infrared_active_frequencies_cm-1": [79, 148, 235, 255, 335, 344, 385, 438, 457, 493, 515, 589, 606, 707], "permittivity_that_each_adds": [58.7, 25.7, 0.54, 1.35, 5.53, 0.07, 1.22, 0.0, 0.84, 0.07, 0.02, 0.01, 0.68, 0.02], "other_optical_frequencies_cm-1": [136, 147, 270, 274, 385, 410, 460, 507, 705, 780], "highest_polar_longitudinal_frequency_cm-1": 771}, "ground_state": {"method": "r²SCAN", "program": "dft", "energy_above_hull_meV_per_atom": 49, "magnetic_order": "none"}, "notes_on_the_results": {"notes": ["Of the 94.8 that the ions add to the mean permittivity, 58.7 comes from the vibration at 79 cm⁻¹ (kinetic energy 57% Ti and 33% Sn) and 25.7 from that at 148 cm⁻¹ (61% O, 25% Ti and 15% Sn). The polar vibrations' mean frequency, weighted by what each adds and taken over inverse squares, is 94 cm⁻¹.", "The lowest optical vibration's kinetic energy is 57% Ti and 33% Sn, and the highest one's 100% O.", "The remaining notes are on the crystal's structure and ground state.", "Another structure of this formula, one from the Materials Project in space group Cmmm, lies 24 meV per atom below the crystal."]}, "run_times": {"this_property": ["r²SCAN DFPT Γ-point phonons, permittivity and Born charges with their ground state (12 atoms, 5×5×5 k-mesh, 5×5×5 k-mesh for the density and further k-points of its own for the field's response): 26 s on 16 vCPUs (AMD EPYC).", "r²SCAN DFPT Γ-point phonons with their ground state (12 atoms, 8×8×8 k-mesh): 53 s on 16 vCPUs (AMD EPYC).", "Together these used 21 vCPU-minutes."]}}